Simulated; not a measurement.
{"material": "amorphous As₂₉Ge₂₈S₃₀Se₁₃", "family": "infrared chalcogenide glasses", "design": {"base": "As", "second": "Ge", "second_percent": 28, "third": "S", "third_percent": 30, "fourth": "Se", "fourth_percent": 13}, "nominal_atomic_percent": {"As": 29.0, "Ge": 28.0, "S": 30.0, "Se": 13.0}, "method": "One cell of this glass, which learned potentials quenched from the melt and DFT then relaxed. One cell's values scatter about the glass's. The melts were cooled under a load, which was chosen to bring six trial glasses near their measured densities. So fast a quench leaves more disorder than a real glass has, and the composition may really crystallise or unmix. VASP then calculated the cells in r²SCAN+rVV10 at one k-point, without spin. A cell counts as relaxed if no force is over 0.15 eV/Å. A learned potential proposes how the ions follow a strain or a field, and directions in which it slides are pinned. That can leave one cell's modulus a fifth too high. The moduli are Voigt's averages, an upper bound. Neighbours are counted within 0.4 Å of the sum of their covalent radii but not across four-membered rings, and their means are over the atoms. The mean bond length averages each kind of bond's median. The formation energy is from the elements' crystals and molecules, whose runs had their own cutoff and k-meshes, with no correction. The electrons' responses are plain r²SCAN's. The spectrum is of independent electrons on a finer mesh, with the empty bands raised by HSE06's shift. Tauc's line is fitted where α is 100,000 to 400,000 per cm. The index is at 1550 nm, from that spectrum alone. The index leaves out the defects' absorption, below the Tauc gap or under 0.25 eV in r²SCAN. A nearly gapless cell's index can be a fifth from the others'.", "check_against_measurements": {"summary": "Against measurements on chalcogenide films and glasses, this method's mean error, and its root-mean-square error in a change, were: density 3% low and 4% (32 cases, and 1 with no value); Young's modulus 14% low and 20% (32 cases); index 7% high and 11% (18 cases); dielectric constant κ 4% high and 24% (8 cases, and 2 with no value); Tauc gap 22% low and 29% (27 cases). Over amorphous materials of all sorts, they were 1% high and 2% for 50 bond lengths, and 1% high and 13% for 53 coordination numbers. Between like materials the Tauc gap did no better than predicting no change. There were too few cases to judge dielectric constant κ. No formation energy or thermal conductivity was compared.", "properties": {"density": {"bar": "met", "least_change_taken_as_resolved": "10%"}, "Young's modulus": {"bar": "missed, with an error in a change of 20%, against a bar of 13% and 44% for predicting no change", "least_change_taken_as_resolved": "22%"}, "refractive index": {"bar": "missed, with an error in a change of 11%, against a bar of 3.5% and 22% for predicting no change", "least_change_taken_as_resolved": "13%"}, "mean bond length": {"bar": "missed, with an error in a change of 2.7% among films, against a bar of 2% and 22% for predicting no change", "least_change_taken_as_resolved": "4%"}, "mean coordination number": {"bar": "missed, with an error in a change of 13% (15% among films), against a bar of 10% and 69% for predicting no change", "least_change_taken_as_resolved": "17%"}}, "failed": {"Tauc gap, between like materials": "an error in a change of 29%, against a bar of 9% and 24% for predicting no change"}}, "atoms_in_the_cell": {"As": 28, "Ge": 27, "S": 29, "Se": 13}, "density_g_per_cm3": 3.841, "youngs_modulus_gpa": 21.471, "mean_coordination": 2.825, "mean_bond_length_angstrom": 2.365, "formation_energy_ev_per_atom": -0.131, "static_dielectric_constant": 9.717, "refractive_index": 2.749, "tauc_gap_ev": 1.547, "bulk_modulus_gpa": 14.106, "shear_modulus_gpa": 8.614, "electronic_dielectric_constant": 7.042, "hse06_gap_between_levels_at_gamma_ev": 1.36, "failures": [], "structure_from_the_learned_potential": {"cubic_cell_side_angstrom": 13.695, "positions_angstrom": {"As": [[5.517, 1.277, 6.141], [12.203, 10.346, 5.13], [9.281, 1.769, 4.701], [4.882, 3.009, 4.548], [9.942, 6.684, 13.043], [6.067, 2.473, 2.445], [4.592, 4.763, 11.3], [13.68, 9.45, 6.869], [12.266, 12.76, 5.899], [7.451, 6.832, 12.795], [7.867, 1.62, 6.767], [8.663, 9.266, 10.545], [5.792, 5.098, 5.5], [1.024, 7.834, 5.301], [7.874, 0.863, 2.921], [4.341, 7.048, 12.242], [1.03, 9.215, 3.246], [1.319, 11.483, 6.505], [9.629, 7.333, 1.758], [7.179, 6.809, 1.586], [9.474, 13.134, 12.262], [7.325, 9.306, 12.669], [1.394, 2.977, 12.54], [8.892, 0.646, 10.131], [3.773, 8.469, 10.244], [10.163, 13.128, 4.654], [1.775, 11.412, 4.041], [2.441, 3.924, 10.49]], "Ge": [[0.622, 2.45, 4.716], [10.275, 10.97, 11.184], [5.627, 10.546, 2.665], [13.195, 2.612, 8.039], [5.701, 13.228, 11.758], [1.994, 5.542, 1.044], [7.506, 4.305, 1.67], [11.295, 13.279, 2.218], [10.789, 4.122, 7.89], [5.223, 5.579, 9.074], [10.065, 9.616, 6.078], [2.485, 0.805, 11.993], [13.473, 5.167, 3.736], [9.814, 4.298, 13.629], [6.316, 13.441, 4.442], [8.902, 11.791, 6.291], [12.536, 11.149, 13.627], [11.939, 3.862, 11.035], [1.286, 6.003, 10.835], [8.405, 7.309, 7.194], [3.375, 8.65, 2.713], [7.496, 4.01, 6.9], [13.438, 12.818, 3.663], [8.876, 9.53, 0.918], [3.001, 12.116, 9.667], [9.086, 12.358, 8.685], [1.017, 12.508, 12.283]], "S": [[11.143, 1.951, 7.429], [2.988, 0.677, 9.785], [13.518, 5.679, 1.531], [9.481, 5.085, 6.359], [12.685, 6.922, 4.845], [6.775, 11.62, 5.707], [13.242, 2.198, 10.242], [7.863, 10.716, 2.538], [1.964, 7.43, 9.277], [5.568, 7.803, 9.069], [11.148, 11.683, 9.253], [1.044, 10.991, 0.291], [7.552, 10.778, 9.291], [4.38, 9.732, 0.992], [2.859, 3.587, 0.47], [11.889, 9.691, 12.116], [4.914, 9.142, 4.268], [9.714, 4.044, 2.166], [10.347, 8.389, 7.902], [11.059, 10.948, 1.6], [12.914, 4.806, 7.724], [4.534, 11.409, 11.16], [10.01, 4.254, 9.971], [11.469, 2.946, 12.989], [12.3, 3.325, 4.225], [1.183, 0.898, 3.291], [7.136, 4.444, 9.045], [1.008, 11.377, 10.34], [12.612, 13.214, 12.746]], "Se": [[8.63, 8.192, 4.892], [7.393, 12.542, 13.235], [1.904, 4.394, 4.375], [7.671, 3.424, 13.116], [4.005, 5.041, 7.101], [3.754, 6.304, 2.409], [6.534, 0.951, 10.072], [4.716, 12.709, 2.896], [3.503, 11.133, 7.572], [1.217, 1.592, 6.888], [4.41, 0.763, 13.321], [1.99, 7.183, 12.894], [12.678, 6.122, 11.225]]}}, "structure_relaxed_by_dft": {"cubic_cell_side_angstrom": 13.751, "positions_angstrom": {"As": [[5.538, 1.211, 6.091], [12.287, 10.454, 5.224], [9.359, 1.736, 4.744], [4.937, 3.012, 4.544], [9.765, 6.72, 12.759], [6.197, 2.515, 2.471], [4.547, 4.635, 11.401], [13.72, 9.457, 6.974], [12.395, 12.872, 6.064], [7.238, 6.745, 12.688], [7.882, 1.558, 6.759], [8.483, 9.194, 10.579], [5.782, 5.073, 5.595], [1.007, 7.893, 5.358], [7.986, 0.865, 2.912], [4.429, 6.863, 12.482], [0.985, 9.313, 3.306], [1.352, 11.474, 6.651], [9.526, 7.626, 1.293], [7.148, 6.877, 1.426], [9.423, 13.129, 12.319], [6.917, 9.18, 12.493], [1.366, 3.034, 12.59], [8.886, 0.571, 10.158], [4.056, 8.435, 10.541], [10.312, 13.181, 4.714], [1.898, 11.42, 4.219], [2.36, 4.02, 10.522]], "Ge": [[0.728, 2.462, 4.791], [10.115, 10.848, 11.46], [5.685, 10.513, 2.566], [13.266, 2.555, 8.08], [5.682, 13.342, 11.842], [1.963, 5.566, 1.116], [7.575, 4.383, 1.633], [11.621, 13.375, 2.351], [10.856, 4.073, 7.855], [5.272, 5.46, 9.192], [10.122, 9.665, 6.128], [2.506, 0.891, 12.043], [13.532, 5.159, 3.822], [9.832, 4.392, 13.585], [6.373, 13.454, 4.351], [8.973, 11.843, 6.319], [12.625, 11.286, 13.73], [12.028, 3.931, 11.02], [1.303, 6.141, 10.906], [8.41, 7.34, 7.142], [3.321, 8.69, 2.732], [7.527, 3.962, 6.954], [13.686, 12.948, 3.859], [8.803, 9.857, 0.302], [2.986, 12.282, 9.736], [9.074, 12.289, 8.768], [0.978, 12.701, 12.298]], "S": [[11.206, 1.878, 7.484], [3.039, 0.798, 9.838], [13.556, 5.745, 1.63], [9.513, 5.018, 6.354], [12.726, 6.918, 4.926], [6.858, 11.662, 5.621], [13.308, 2.215, 10.303], [7.861, 10.584, 2.357], [2.098, 7.655, 9.506], [5.645, 7.682, 9.171], [11.049, 11.534, 9.453], [1.121, 11.17, 0.205], [7.459, 10.738, 9.237], [4.3, 9.721, 0.969], [2.859, 3.639, 0.462], [11.983, 9.774, 12.249], [4.896, 9.196, 4.244], [9.804, 4.173, 2.079], [10.336, 8.376, 7.927], [11.404, 11.124, 1.795], [12.99, 4.735, 7.656], [4.412, 11.562, 11.309], [10.093, 4.272, 9.949], [11.578, 3.108, 13.02], [12.442, 3.228, 4.207], [1.489, 0.895, 3.483], [7.211, 4.355, 9.125], [0.92, 11.659, 10.301], [12.64, 13.367, 12.837]], "Se": [[8.716, 8.24, 4.871], [7.328, 12.642, 13.355], [1.929, 4.466, 4.512], [7.71, 3.374, 13.162], [4.029, 4.878, 7.255], [3.717, 6.328, 2.479], [6.52, 0.937, 10.105], [4.795, 12.715, 2.763], [3.534, 11.194, 7.701], [1.239, 1.517, 6.95], [4.426, 0.923, 13.371], [1.989, 7.193, 13.028], [12.723, 6.224, 10.986]]}}, "run_times": ["melt and quench on a learned NEP in LAMMPS, and an anneal on PET-MAD-S 1.6, 6 runs (97 to 103 atoms): 898 to 1,710 s each on 4 vCPUs (AMD EPYC, Intel Xeon).", "r²SCAN+rVV10 relaxation in VASP, 6 runs (97 to 103 atoms): 378 to 1,705 s each on 16 vCPUs (AMD EPYC).", "r²SCAN response to a field in VASP, 4 runs (97 to 103 atoms): 1,575 to 2,744 s each on 16 vCPUs (AMD EPYC).", "r²SCAN+rVV10 force constants in VASP, 4 runs (97 to 103 atoms): 593 to 791 s each on 16 vCPUs (AMD EPYC).", "r²SCAN+rVV10 elastic constants in VASP, 6 runs (97 to 103 atoms): 781 to 1,662 s each on 16 vCPUs (AMD EPYC, Intel Xeon).", "HSE06 levels in VASP, 4 runs (97 to 103 atoms): 140 to 217 s each on 16 vCPUs (AMD EPYC, Intel Xeon).", "r²SCAN optical spectrum in VASP, 4 runs (97 to 103 atoms): 457 to 819 s each on 16 vCPUs (AMD EPYC, Intel Xeon)."]}